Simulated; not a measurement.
{"formula": "Cu3Al2Se6", "space_group": "I-42d", "property": "orbital make-up of the electronic states", "method": {"name": "r²SCAN, with Löwdin's projections of the states", "program": "our DFT code", "known_error": "In our tests on 61 crystals, our DFT code and VASP agreed within 0.05 eV on a centre and 1 point on a share nine times in ten, but another choice of orbitals often changes a share by 10 to 60% of itself, and typically moves a centre by 0.1 eV, or by 0.3 for an early metal's d and 0.7 for a metal's p."}, "notes": ["Our DFT code projects the states on free atoms' orbitals, made orthogonal by Löwdin's method, and our own script averages over energy, so counts and shares are approximate.", "A shell's centre is the mean energy of the middle 80% of its filled states, over all its element's atoms, and its marks are the means around their 10% and 90% points. Its count includes its share of the bonds, so a formally empty shell has one too.", "Energies are from the Fermi level, and states are counted down to −12 eV, or −17 for Al 3p and Se 4p. A shell may have gaps between its marks, so its centre is a mean and needn't be a level. Weight in a distant band can pull a mark far out, and the centre too.", "Densities of states are of both spins, and are converged to about 5%, except beside narrow peaks and in dips. Those at the Fermi level are averaged over about 0.1 eV, so beside a steep edge they take in its tail.", "The rest of the states lies in shells that aren't named, such as most elements' outer s, or in no orbital, as between the atoms. Most metals' empty p shells aren't projected on, so their neighbours' counts and shares take in part of that weight.", "These states are calculated without spin–orbit coupling, which would split Se 4p."], "structure": {"cell": {"a": 5.44, "c": 33.046}, "sites": [["Cu", "4a", 0, 0, 0], ["Cu", "8c", 0, 0, 0.3312], ["Al", "8c", 0, 0, 0.1698], ["Se", "8d", 0.2539, 0.25, 0.125], ["Se", "16e", 0.2375, 0.7433, 0.7106]], "relaxed_in": "r²SCAN", "starting_structure": "a calculated one from the Materials Project"}, "values": {"filled_shells": {"Cu 3d": {"electrons_per_atom": 9.6, "centre_eV": -2.33, "lower_mark_eV": -3.6, "upper_mark_eV": -0.9}, "Al 3p": {"electrons_per_atom": 1.7, "centre_eV": null, "lower_mark_eV": null, "upper_mark_eV": -1.4}, "Se 4p": {"electrons_per_atom": 4.6, "centre_eV": -2.96, "lower_mark_eV": -5.3, "upper_mark_eV": -0.5}}, "states_at_the_fermi_level_per_eV_per_atom": 0.7, "mean_states_per_eV_per_atom_in_ranges_from_the_fermi_level": {"−1.5 to 0 eV": 0.86, "−0.3 to 0 eV": 0.7, "0 to 0.3 eV": 0.76, "0 to 1.5 eV": 0.18}, "shares_at_the_fermi_level_percent": {"Se 4p": 66, "Cu 3d": 28, "Al 3p": 2, "the rest": 4}, "states_at_the_fermi_level_per_eV_per_atom_of_its_element": {"Cu 3d": 0.73, "Al 3p": 0.07, "Se 4p": 0.85}}, "ground_state": {"method": "r²SCAN", "program": "our DFT code", "energy_above_hull_meV_per_atom": 92, "magnetic_order": "none"}, "notes_on_the_results": {"notes": ["Part of Al 3p lies far down, among the s bands, which pull its lower mark down to −13.5 eV, and can pull its centre too, which comes out at −6.22 eV, so neither is given as a value.", "Within 1.5 eV of the Fermi level the density of states, per eV and atom and averaged over about 0.1 eV, is highest (1.06) at −0.95 eV. Within 1.5 eV of the Fermi level it is lowest (0.000) at the upper end of that range."]}, "run_times": {"this_property": ["Our DFT code, r²SCAN single point with density of states (22 atoms, 7×7×7 k-mesh, 12×12×12 k-mesh for the density of states): 5.7 min on 16 vCPUs (Intel Xeon)."]}}